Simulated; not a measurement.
{"formula": "Rb2SrPbBr6", "space_group": "P2_1/c", "property": "Bader charges", "method": {"name": "r²SCAN+rVV10, with Bader's analysis of the density", "program": "our DFT code", "known_error": "In our tests on over 100 crystals, our DFT code's and VASP's mean charges of an element differed by 0.01 e in the median, and by about 0.3 e at most, in perchlorates, where our DFT code's match a calculation with all the electrons."}, "notes": ["A Bader charge is not an oxidation state: in a salt it's usually smaller, and in an alloy it also counts how the atoms share the space.", "Our own script averages the atoms' charges, and gives any maximum of the density on a bond between two like atoms of a non-metal or metalloid to those atoms.", "The values leave out spin–orbit coupling.", "The remaining notes are on the crystal's structure and ground state.", "Without spin–orbit coupling, the gap in r²SCAN+rVV10 of a halide of Tl or Pb is typically about 10% too narrow.", "With spin–orbit coupling a gap in r²SCAN+rVV10 is usually too narrow, so it needn't be nearer the real one than the gap without."], "structure": {"cell": {"a": 7.717, "b": 8.438, "c": 13.708, "beta": 123.76}, "sites": [["Rb", "4e", 0.2862, 0.0896, 0.7508], ["Sr", "2a", 0, 0, 0], ["Pb", "2d", 0.5, 0, 0.5], ["Br", "4e", 0.1341, 0.032, 0.251], ["Br", "4e", 0.2365, 0.6906, 0.0569], ["Br", "4e", 0.3772, 0.1906, 0.0564]], "relaxed_in": "r²SCAN+rVV10", "starting_structure": "a calculated one from the Alexandria database"}, "values": {"mean_charges_e": {"Rb": 0.85, "Sr": 1.58, "Pb": 1.22, "Br": -0.75}, "mean_basin_volumes_Å3": {"Rb": 29.3, "Sr": 19.3, "Pb": 25.0, "Br": 44.2}}, "ground_state": {"method": "r²SCAN+rVV10", "program": "our DFT code", "energy_above_hull_meV_per_atom": 27, "magnetic_order": "none"}, "run_times": {"this_property": ["Our DFT code, r²SCAN+rVV10 single point with Bader charges (20 atoms, 60 k-points): 28 s on 16 vCPUs (Intel Xeon)."]}}